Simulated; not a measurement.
{"material": "amorphous SiO₂/largely crystalline HfO₂ with an oxide layer of 50% Ga and 50% Ta", "family": "dipole layers between amorphous silica and largely crystalline hafnia", "design": {"dopant": "Ta", "codopant": "Ga", "share": 50}, "added_cations_1e14_per_cm2": {"Ga": 3.63, "Ta": 3.63}, "method": "Learned potentials made this structure. NEP89 quenched the two films, and PET-MAD relaxed them, and then, with every mass set to 25 u, melted the middle of the stack at 5000 K, held it at 3200 K for 4.5 ps, cooled it to 1400 K in 9 ps and then to 100 K, and relaxed it. r²SCAN at 500 eV (PAW, Γ point, dipole correction) then relaxed it for up to 12 steps, towards 0.12 eV/Å. Atoms tagged 0 stayed where the potentials put them, and those tagged 2 moved as one body. The undoped stacks' and crystalline oxides' values were calculated beforehand in the DFT code, with the same PAW files. A threshold shift is the vacuum step of a blank, which is the same stack with a layer of HfO₂, less this stack's.", "check_against_measurements": "This method missed its check: for six elements, differences between mean shifts were 0.32 V off, where 0.25 was allowed and predicting no change gives 0.44. That supports a large change's direction, and not its size. The other quantities are unchecked. No measured shift was compared for Ga.", "limits": "There is no silicon channel, gate metal or fixed charge, and the layer was put at the interface by hand. The potentials have no explicit long-range electrostatics. PET-MAD's energies favour large dipoles more than r²SCAN's do, so it probably exaggerates differences between layers. The slab's free faces can set its gap. The melt's height is fixed by an assumed volume for each oxide, which the added thickness mostly repeats.", "note": "This is one small glass. Its step scatters from glass to glass by 0.6 to 1.2 V, depending on the layer, so only the mean of many is a prediction. A state's shares are as the DFT code divides it among the atoms, and another division would give other shares.", "zero_of_the_shifts": "The blank only adds HfO₂ to HfO₂, which should shift nothing, yet its vacuum step lies 0.26 ± 0.05 V from that of the stack with no layer, for an unknown cause. So the zero of these shifts is unsure by about that much, and those from the blank were mostly more negative than the measured ones.", "threshold_shift_of_all_cells_V": {"mean": 0.022, "standard_error": 0.058, "cells": 127, "mean_from_the_stack_with_no_layer": 0.29}, "r2SCAN": {"vacuum_step_hafnia_less_silica_eV": -1.706, "slab_gap_eV": 4.066, "highest_filled_state_shares": {"Si": 0.0, "O": 0.94, "Hf": 0.01, "Ta": 0.0, "Ga": 0.04}, "lowest_empty_state_shares": {"Si": 0.0, "O": 0.36, "Hf": 0.11, "Ta": 0.52, "Ga": 0.02}, "threshold_shift_V": -0.316, "largest_force_left_eV_per_angstrom": 0.101, "dopants": {"Ga": {"effective_coordination_number": 3.9, "oxygen_bond_angstrom": 1.847, "share_of_its_oxygens_on_Si": 0.14, "share_of_its_oxygens_on_Hf": 0.64}, "Ta": {"effective_coordination_number": 5.03, "oxygen_bond_angstrom": 1.94, "share_of_its_oxygens_on_Si": 0.29, "share_of_its_oxygens_on_Hf": 0.71}}, "Si_O_Si_bridges": 42, "oxygens_on_one_Si": 12, "O_O_bonds": 0}, "structure_from_the_learned_potentials": {"cell_angstrom": [10.5, 10.5, 29.0], "elements": "Si O Si O Si O Si Si O O O Si O Si O O O Si O O O O Si O Si O O O O Si O O O O O O Si Si Si Si Si O O O O O Si O O O O O O O O O Si O O O Si Si O O O Si O Si O O Si Si O O Hf Hf O O Hf O Hf O O O O Hf Hf O Hf O Hf O O Hf O O O O O Hf O Hf O O O O Hf O O O O Hf O O Hf O O Hf Hf O O Hf O Hf Hf O Hf O O O Hf O O O Hf O O O O O O Hf Hf O O Ta O O Ga Ta O O Ga O O O O Ta O O Ga Ta O O O O Ga O", "tags": "010100001111110111111101100110010010111010000111100000100001010011010010121221122121122112221112211121211111221211112211122212121221221222121222111111111111111111111111", "positions_angstrom": [[3.743, 9.258, 7.189], [5.781, 2.915, 10.818], [0.996, 9.025, 6.348], [3.507, 1.636, 10.731], [5.669, 6.847, 7.355], [3.729, 0.395, 7.403], [1.188, 6.043, 6.028], [9.689, 3.949, 5.797], [8.156, 0.85, 12.514], [1.07, 7.817, 10.129], [7.291, 1.16, 15.386], [8.676, 1.187, 9.272], [2.126, 5.886, 11.413], [1.883, 4.464, 10.678], [6.398, 7.084, 8.78], [8.863, 8.824, 12.512], [1.177, 4.705, 16.458], [7.345, 3.41, 10.957], [0.525, 4.566, 9.748], [6.457, 9.528, 11.836], [3.934, 4.544, 16.877], [8.636, 10.34, 10.216], [3.985, 4.706, 6.15], [4.614, 8.55, 13.709], [1.309, 3.492, 13.465], [5.349, 4.508, 5.224], [6.988, 3.467, 7.058], [8.523, 2.52, 10.216], [3.882, 9.746, 11.615], [10.188, 5.199, 8.463], [9.614, 4.097, 7.424], [7.784, 3.531, 12.528], [8.946, 6.193, 8.747], [3.477, 3.138, 6.388], [1.648, 3.42, 11.9], [4.702, 2.614, 8.47], [0.941, 5.802, 15.29], [8.641, 7.236, 12.22], [4.353, 2.808, 10.036], [4.295, 1.884, 7.085], [8.026, 9.985, 11.713], [2.595, 9.152, 6.04], [4.532, 5.652, 7.4], [8.241, 4.316, 5.092], [0.747, 9.041, 7.958], [3.304, 4.075, 10.012], [1.077, 7.09, 11.545], [7.827, 7.312, 10.833], [10.112, 6.595, 11.966], [8.18, 1.117, 6.053], [0.695, 7.567, 5.681], [9.844, 1.242, 8.063], [0.072, 10.287, 5.86], [0.232, 5.026, 5.211], [1.79, 10.292, 10.149], [2.716, 5.594, 5.625], [6.854, 4.629, 5.906], [5.634, 1.477, 6.273], [7.288, 1.22, 8.464], [7.82, 6.319, 13.255], [9.772, 1.103, 6.411], [5.107, 9.811, 12.676], [5.046, 8.304, 6.853], [3.22, 8.6, 8.582], [7.27, 4.855, 10.207], [7.575, 6.32, 9.609], [6.85, 6.189, 6.416], [1.742, 8.965, 9.227], [0.929, 5.877, 7.639], [10.278, 2.436, 5.613], [2.727, 0.369, 11.359], [7.044, 1.832, 6.968], [6.871, 4.945, 19.875], [3.06, 3.132, 21.896], [1.205, 0.854, 14.66], [1.811, 6.624, 23.482], [5.914, 4.879, 23.906], [6.868, 8.464, 20.055], [2.686, 10.183, 19.823], [0.665, 4.875, 23.908], [1.812, 3.127, 23.482], [4.342, 1.786, 16.249], [8.309, 3.126, 21.896], [6.86, 1.396, 19.877], [1.578, 1.414, 20.013], [9.723, 8.375, 22.378], [7.061, 3.127, 23.483], [4.161, 4.844, 19.997], [2.651, 3.146, 19.906], [0.667, 8.375, 23.902], [4.474, 8.379, 22.378], [5.588, 10.128, 22.092], [9.417, 4.971, 20.222], [5.342, 5.076, 18.315], [1.349, 1.529, 16.563], [0.666, 1.377, 23.905], [8.308, 6.63, 21.896], [9.425, 1.302, 20.204], [0.114, 2.411, 13.676], [5.276, 1.334, 18.451], [3.108, 4.88, 23.854], [7.989, 6.629, 19.738], [0.337, 6.623, 22.092], [5.107, 0.659, 13.522], [9.001, 0.258, 17.897], [4.026, 9.957, 18.323], [8.023, 10.246, 19.676], [9.383, 8.414, 20.033], [0.339, 3.127, 22.092], [3.058, 10.126, 21.894], [9.343, 3.174, 18.302], [9.724, 4.875, 22.379], [1.602, 4.925, 20.021], [5.865, 3.542, 14.427], [8.648, 1.966, 13.996], [1.779, 8.387, 20.299], [8.358, 1.38, 23.854], [1.81, 10.125, 23.479], [0.167, 1.435, 18.437], [1.026, 10.013, 18.468], [1.101, 6.796, 18.416], [9.724, 1.378, 22.378], [5.916, 1.377, 23.908], [7.06, 6.628, 23.481], [7.903, 3.178, 19.698], [3.108, 8.377, 23.853], [2.727, 6.645, 19.777], [3.108, 1.379, 23.847], [6.443, 10.051, 18.18], [8.355, 4.878, 23.851], [4.474, 4.878, 22.379], [7.1, 5.794, 15.864], [8.359, 8.378, 23.854], [8.308, 10.129, 21.897], [0.131, 4.922, 18.506], [5.588, 3.128, 22.094], [3.059, 6.628, 21.896], [5.917, 8.38, 23.905], [9.04, 6.271, 18.026], [0.335, 10.126, 22.092], [8.664, 3.773, 14.974], [4.476, 1.377, 22.376], [7.062, 10.127, 23.483], [5.587, 6.629, 22.091], [6.452, 6.848, 18.265], [5.38, 8.456, 18.758], [2.38, 2.849, 14.565], [6.241, 3.185, 18.216], [5.539, 1.765, 14.884], [2.801, 8.238, 14.156], [1.946, 0.586, 12.754], [2.339, 6.728, 15.134], [8.518, 6.922, 16.325], [4.272, 8.391, 20.31], [0.926, 4.989, 13.878], [9.76, 0.43, 14.99], [1.671, 8.081, 12.702], [7.283, 4.759, 14.32], [2.169, 9.607, 15.144], [10.149, 6.704, 15.466], [0.408, 8.386, 19.014], [2.754, 3.111, 16.614], [4.209, 1.305, 20.265], [4.052, 6.962, 18.268], [1.366, 3.236, 18.262], [3.593, 2.498, 18.297], [8.387, 10.301, 16.179], [7.937, 8.599, 16.226]]}, "structure_after_r2SCAN": {"cell_angstrom": [10.5, 10.5, 29.0], "elements": "Si O Si O Si O Si Si O O O Si O Si O O O Si O O O O Si O Si O O O O Si O O O O O O Si Si Si Si Si O O O O O Si O O O O O O O O O Si O O O Si Si O O O Si O Si O O Si Si O O Hf Hf O O Hf O Hf O O O O Hf Hf O Hf O Hf O O Hf O O O O O Hf O Hf O O O O Hf O O O O Hf O O Hf O O Hf Hf O O Hf O Hf Hf O Hf O O O Hf O O O Hf O O O O O O Hf Hf O O Ta O O Ga Ta O O Ga O O O O Ta O O Ga Ta O O O O Ga O", "tags": "010100001111110111111101100110010010111010000111100000100001010011010010121221122121122112221112211121211111221211112211122212121221221222121222111111111111111111111111", "positions_angstrom": [[3.743, 9.258, 7.189], [5.828, 2.99, 10.812], [0.996, 9.025, 6.348], [3.638, 1.636, 10.761], [5.669, 6.847, 7.355], [3.729, 0.395, 7.403], [1.188, 6.043, 6.028], [9.689, 3.949, 5.797], [8.296, 1.025, 12.538], [0.99, 7.93, 10.125], [7.437, 1.544, 15.314], [8.682, 1.273, 9.26], [2.18, 6.032, 11.245], [1.938, 4.57, 10.605], [6.398, 7.084, 8.78], [8.894, 8.979, 12.496], [1.394, 5.13, 16.322], [7.374, 3.52, 10.957], [0.541, 4.576, 9.733], [6.491, 9.791, 11.791], [4.146, 4.977, 16.795], [8.704, 10.467, 10.236], [3.985, 4.706, 6.15], [4.913, 8.784, 13.857], [1.492, 3.825, 13.439], [5.349, 4.508, 5.224], [6.988, 3.467, 7.058], [8.521, 2.638, 10.159], [3.774, 9.839, 12.016], [10.188, 5.199, 8.463], [9.614, 4.097, 7.424], [7.854, 3.673, 12.516], [8.946, 6.193, 8.747], [3.477, 3.138, 6.388], [1.746, 3.6, 11.88], [4.702, 2.614, 8.47], [1.124, 6.215, 15.149], [8.696, 7.404, 12.176], [4.405, 2.849, 10.034], [4.295, 1.884, 7.085], [8.094, 10.177, 11.731], [2.595, 9.152, 6.04], [4.532, 5.652, 7.4], [8.241, 4.316, 5.092], [0.747, 9.041, 7.958], [3.349, 4.103, 9.97], [1.109, 7.197, 11.534], [7.889, 7.453, 10.785], [10.14, 6.701, 11.969], [8.18, 1.117, 6.053], [0.695, 7.567, 5.681], [9.844, 1.242, 8.063], [0.072, 10.287, 5.86], [0.232, 5.026, 5.211], [1.906, 10.329, 10.146], [2.716, 5.594, 5.625], [6.854, 4.629, 5.906], [5.634, 1.477, 6.273], [7.288, 1.22, 8.464], [7.834, 6.557, 13.243], [9.772, 1.103, 6.411], [5.245, 10.032, 12.787], [5.046, 8.304, 6.853], [3.22, 8.6, 8.582], [7.257, 4.979, 10.27], [7.601, 6.402, 9.619], [6.85, 6.189, 6.416], [1.75, 9.005, 9.221], [0.929, 5.877, 7.639], [10.278, 2.436, 5.613], [2.714, 0.484, 11.398], [7.044, 1.832, 6.968], [7.141, 5.48, 19.677], [3.345, 3.663, 21.744], [1.316, 1.18, 14.637], [2.096, 7.155, 23.33], [6.2, 5.41, 23.754], [7.141, 9.014, 19.925], [2.957, 10.73, 19.684], [0.95, 5.406, 23.756], [2.097, 3.658, 23.33], [4.571, 2.202, 16.172], [8.594, 3.657, 21.744], [7.127, 1.916, 19.707], [1.842, 1.945, 19.91], [10.008, 8.906, 22.226], [7.346, 3.658, 23.33], [4.444, 5.359, 19.798], [2.948, 3.683, 19.761], [0.952, 8.906, 23.75], [4.759, 8.91, 22.226], [5.874, 10.659, 21.94], [9.688, 5.505, 20.082], [5.681, 5.626, 18.078], [1.54, 1.982, 16.476], [0.952, 1.908, 23.753], [8.594, 7.161, 21.743], [9.682, 1.821, 20.068], [0.255, 2.825, 13.759], [5.531, 1.846, 18.271], [3.393, 5.411, 23.702], [8.274, 7.165, 19.605], [0.622, 7.154, 21.94], [5.246, 0.957, 13.48], [9.277, 0.703, 17.773], [4.306, 10.467, 18.195], [8.288, 10.775, 19.55], [9.677, 8.923, 19.894], [0.624, 3.658, 21.94], [3.343, 10.657, 21.742], [9.595, 3.688, 18.172], [10.009, 5.406, 22.227], [1.882, 5.46, 19.878], [5.876, 3.925, 14.337], [8.802, 2.287, 13.913], [2.086, 8.902, 20.146], [8.644, 1.911, 23.702], [2.095, 10.656, 23.327], [0.434, 1.946, 18.334], [1.305, 10.534, 18.357], [1.396, 7.312, 18.251], [10.009, 1.908, 22.226], [6.201, 1.908, 23.755], [7.345, 7.159, 23.329], [8.154, 3.699, 19.547], [3.394, 8.908, 23.7], [3.032, 7.155, 19.608], [3.393, 1.91, 23.695], [6.739, 10.567, 17.985], [8.64, 5.409, 23.698], [4.759, 5.409, 22.227], [7.181, 6.077, 15.955], [8.644, 8.908, 23.702], [8.593, 10.66, 21.744], [0.413, 5.439, 18.377], [5.873, 3.658, 21.941], [3.344, 7.158, 21.743], [6.202, 8.911, 23.753], [9.317, 6.776, 17.892], [0.62, 10.657, 21.94], [8.72, 4.07, 14.956], [4.761, 1.908, 22.224], [7.347, 10.658, 23.331], [5.873, 7.16, 21.939], [6.784, 7.42, 18.121], [5.664, 8.983, 18.609], [2.621, 3.203, 14.471], [6.479, 3.696, 18.056], [5.698, 2.118, 14.773], [2.999, 8.613, 13.962], [1.811, 0.873, 12.657], [2.477, 7.191, 15.041], [8.662, 7.305, 16.217], [4.568, 8.883, 20.159], [1.197, 5.365, 13.757], [9.909, 0.744, 14.944], [1.73, 8.201, 12.64], [7.337, 5.064, 14.362], [2.4, 9.99, 14.966], [10.248, 7.0, 15.282], [0.704, 8.894, 18.876], [2.975, 3.552, 16.498], [4.498, 1.836, 20.126], [4.372, 7.476, 18.096], [1.617, 3.742, 18.159], [3.762, 2.862, 18.16], [8.506, 10.681, 16.142], [8.085, 8.971, 16.002]]}, "run_times": ["melt and quench of 2 cells with the learned potential PET-MAD, 64 runs (168 atoms): 1,980 to 5,431 s each on 4 vCPUs (AMD EPYC, Intel Xeon).", "r²SCAN relaxation, 128 runs (168 atoms): 87 to 1,129 s each on 16 vCPUs (AMD EPYC, Intel Xeon).", "HSE06 single point, 4 runs (168 atoms): 411 to 964 s each on 16 vCPUs (AMD EPYC, Intel Xeon)."]}